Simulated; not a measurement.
{"formula": "Ga1.75Sc0.25O3", "space_group": "C2/m", "property": "random alloy", "of": {"alloy": "(Ga1-xScx)2O3", "x": 0.125}, "method": {"name": "r²SCAN on a special quasirandom cell of 120 atoms, at 0 K and without the entropy of mixing; the gap is HSE06's without spin–orbit coupling, self-consistent on one k-point, plus what a dense mesh adds in the end members, and with degenerate band edges averaged", "program": "The DFT code, and icet 4.0 for the arrangement", "known_error": "In our tests on crystals other than halides to which it gave 4 to 6 eV, HSE06 missed 14 measured band gaps by 0.4 eV on average, nearly always too narrow, and 28 edges of absorption by as much, either way."}, "notes": ["The distances are means over each shared site's 4 or 6 nearest atoms.", "Sc is spread evenly over 2 kinds of site, though real atoms may prefer one.", "Coordinates of k are in the reciprocal axes of the conventional cell."], "values": {"band_gap_eV": 4.36, "band_gap_with_spin_orbit_eV": 4.36, "gap_type": "indirect", "valence_top_at": "zone-boundary point k = (1, 0, −0.5)", "conduction_bottom_at": "Γ", "least_direct_gap_eV": 4.45, "bowing_at_this_x_eV": null, "end_members_gaps_in_this_structure_eV": {"Ga2O3": 4.18}, "mixing_energy_meV_per_atom": 22.3, "interaction_parameter_eV_per_shared_site": 0.51, "formation_energy_eV_per_atom": -2.276, "density_g_per_cm3": 5.58, "volume_Å3_per_atom": 10.8, "volume_above_vegards_law_percent": 0.9, "mean_nearest_neighbour_distances_Å": {"Ga–O": 1.94, "Sc–O": 2.05}}, "structure": {"cell": {"a": 12.343, "b": 3.071, "c": 5.872, "beta": 104.01}, "sites": [[{"Ga": 0.875, "Sc": 0.125}, "4i", 0.0909, 0, 0.2941], [{"Ga": 0.875, "Sc": 0.125}, "4i", 0.3412, 0, 0.1861], ["O", "4i", 0.1639, 0, 0.609], ["O", "4i", 0.1734, 0, 0.063], ["O", "4i", 0.496, 0, 0.756]], "relaxed_in": "r²SCAN", "starting_structure": "one between the relaxed Ga2O3 and Sc2O3, both begun in the structure of Ga2O3, which is a measured one from the Crystallography Open Database"}, "ground_state": {"method": "r²SCAN", "program": "dft", "energy_above_hull_meV_per_atom": 33}, "notes_on_the_results": {"notes": ["The bowing has no value, since the end members' structures differ too much. Taken as they stand, the gaps would give 0.16 eV.", "That figure is of the gap from zone-boundary point k = (1, 0, −0.5) to Γ, which is 4.20 eV in Ga2O3 and 5.64 in Sc2O3.", "In the form that it relaxes to, Sc2O3 has a gap of 5.54 eV.", "Sc2O3 keeps this space group, but differs much from Ga2O3 in its atoms' places or its cell's shape, and the mixing energy and Vegard's law are taken from that form.", "Among measured and predicted phases the hull is of Ga2O3 (C2/m) and ScGaO3 (P6_3cm), and lies 11 meV per atom below those end members.", "The structure is the supercell's average, in Ga2O3's symmetry, and the atoms lie up to 0.16 Å from its sites. A learned potential took the relaxation's first steps, and DFT finished it.", "The formation energy is relative to α-Ga, hcp Sc (ferromagnetic in r²SCAN, unlike the real metal; the moments lower that metal by about 40 meV per Sc atom) and O₂ molecules."]}, "run_times": {"this_property": ["r²SCAN single point, 3 runs (10 atoms): from 6 s (96 k-points) to 21 s (96 k-points, spin-polarised) on 4 vCPUs, summing to 39 s.", "r²SCAN relaxation (10 atoms, 96 k-points, 6 steps): 25 s on 4 vCPUs (Intel Xeon).", "r²SCAN single point with band energies, 3 runs (10 atoms, 96 k-points): from 13 s (bands at 34 k-points) to 35 s (bands at 179 k-points) on 4 vCPUs (Intel Xeon), summing to 63 s.", "The learned potential PET-MAD, first guess at the structure, which DFT may not use (10 atoms): 17 s on 4 vCPUs (AMD EPYC).", "r²SCAN single point, 4 runs (10 atoms): from 7 s (96 k-points) to 12 s (392 k-points) on 4 vCPUs (Intel Xeon), summing to 42 s.", "r²SCAN relaxation, 3 runs (10 atoms): from 5 s (60 k-points, 2 steps) to 10 s (36 k-points, 11 steps) on 4 vCPUs (Intel Xeon), summing to 23 s.", "r²SCAN relaxation (120 atoms, 2×2×2 k-mesh, 4 steps): 43 s on 16 vCPUs (AMD EPYC).", "r²SCAN single point with band energies, 5 runs (10 atoms): from 5 s (12 k-points, bands at 8 k-points) to 14 s (96 k-points, bands at 158 k-points) on 4 vCPUs (Intel Xeon), summing to 40 s.", "r²SCAN single point with band energies (120 atoms, 1 k-point, bands at 9 k-points): 71 s on 16 vCPUs (Intel Xeon).", "The learned potential PET-MAD, relaxations of the shaken end members, with the choice of their supercell (120 atoms): 40 s on 4 vCPUs (Intel Xeon).", "HSE06 single point with band energies, 4 runs (10 atoms, bands at 8 k-points): from 10 s (60 k-points) to 16 s (72 k-points) on 16 vCPUs, summing to 46 s.", "icet and the learned potential PET-MAD, search for a special quasirandom structure, and its relaxation to start DFT from (120 atoms): 56 s on 4 vCPUs (Intel Xeon).", "r²SCAN+SOC single point with band energies, 2 runs (10 atoms, 12 k-points, bands at 8 k-points): 10 to 11 s each on 4 vCPUs (Intel Xeon).", "HSE06 single point with unfolded bands (120 atoms, 1 k-point, bands at 7 k-points): 60 min on 16 vCPUs (Intel Xeon).", "Together these used 17 vCPU-hours.", "Its runs, timed or not, include those on its pure end members."]}}